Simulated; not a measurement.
{"formula": "BiSbTe3", "space_group": "P2/m", "property": "barrier to an atom's migration", "of": {"atom": "Te", "mechanism": "interstitial", "path": "the easiest"}, "method": {"name": "r²SCAN+rVV10 in a supercell, on paths from nudged elastic bands in the learned potential PET-MAD", "program": "The DFT code, with UPET 0.3.1 and ASE 3.30 for the paths", "known_error": "For insulators' own interstitials we have compared only four barriers with measurements, and plain r²SCAN was 0.2 to 0.4 eV too low for F in three fluorites, and 0.06 for Ag in AgBr."}, "notes": ["The barrier is the least energy, above the lowest form of one isolated interstitial, at which the hops that were found join into an endless path. The energy to make the interstitial, its binding to other defects, and zero-point motion are left out.", "The supercell has 60 atoms and repeats every 11.6 Å, with the crystal's lattice held. The supercell is neutral, but its interstitial may pass charge to the crystal's bands, and a real one may be charged.", "The potential's own figures, the hops' lengths and the size corrections come from structures that the learned potential PET-MAD relaxed and DFT didn't. The potential was trained on r²SCAN.", "Each energy has its own size correction, for the strain between the defect and its periodic copies, which the potential finds in a cell of 240 atoms.", "An element's sites are numbered in the order in which the structure lists them.", "The search follows a limited number of forms and hops, and can miss a lower path.", "Fixed settings of the search for hops, unless a run says otherwise: BFGS relaxes the defect's forms to 0.015 eV/Å or for 150 steps, whichever comes first. Each hop is first relaxed halfway along, in up to 5 of the roomiest ways past the atoms in between. Only hops that may bear on a barrier, and a few more, get a band, by one of those ways. Another way gets one only if its middle lies below that band's top, so a lower way can be missed. A band starts with 5 to 9 images between its ends, and has springs of 1 eV/Å² and the improved tangent. FIRE moves it to 0.3 eV/Å or for 25 steps, and then, with its top image climbing and looser limits for the others, to 0.04 eV/Å or for 80 steps. A band that passes a resting place is split there. A top image that hasn't settled is then moved on its own, by BFGS. A hop is given up if its ends relax to other places, if over 0.12 eV/Å is left on its top image, or if an atom jumps over 2.2 Å between images. In a larger cell BFGS relaxes each form and saddle to 0.01 eV/Å or for 110 steps, with a saddle kept from moving along its band. Any band still running 120 minutes into the search is stopped, and so is any relaxation at 180 minutes.", "Fixed settings of DFT's correction of a hop: it takes up to 10 quasi-Newton steps, which start from the potential's force constants and move no atom over 0.2 Å. They end once the next is predicted to change the energy by under 0.02 eV, or 0.06 after the last that is allowed, and that change is added. A saddle whose first forces reach 0.15 eV/Å (rms) is also tested by a step off it, if any step is left.", "The values leave out spin–orbit coupling.", "The remaining notes are on the crystal's structure and ground state.", "The ground state's two gaps alone don't show whether spin–orbit coupling has inverted the bands.", "Without spin–orbit coupling, the gap in r²SCAN+rVV10 of a compound of Pb, Bi or Po can be far wider than the real one, as it is in PbTe and Bi₂Te₃.", "With spin–orbit coupling a gap in r²SCAN+rVV10 is usually too narrow, unless the bands are inverted, so it needn't be nearer the real one than the gap without."], "caution": "Some of these results are doubtful; see the notes after them.", "structure": {"cell": {"a": 7.521, "b": 4.338, "c": 10.715, "beta": 103.49}, "sites": [["Bi", "2m", 0.3964, 0, 0.1946], ["Sb", "2n", 0.1015, 0.5, 0.8087], ["Te", "1a", 0, 0, 0], ["Te", "1e", 0.5, 0.5, 0], ["Te", "2m", 0.207, 0, 0.6467], ["Te", "2n", 0.2762, 0.5, 0.3593]], "relaxed_in": "r²SCAN+rVV10", "starting_structure": "an ordered model of a disordered alloy, made by putting other elements into a structure from the Materials Project or the Crystallography Open Database and relaxing it with the learned potential PET-OMat"}, "values": {"barrier_eV": 0.21, "path_crosses_the_crystal": "along b", "hops_calculated_in_DFT": [{"between": "form A and form C", "atoms_move_by_Å": [1.61, 0.88], "saddle_above_the_lowest_form_eV": 0.09}, {"between": "form A and form B", "atoms_move_by_Å": [2.63, 1.3, 1.27], "saddle_above_the_lowest_form_eV": 0.21}, {"between": "form C and form B", "atoms_move_by_Å": [1.31, 1.3, 1.21], "saddle_above_the_lowest_form_eV": 0.21}, {"between": "form A and form A", "atoms_move_by_Å": [1.68, 1.58, 1.27], "saddle_above_the_lowest_form_eV": 0.23}], "energy_above_the_lowest_form_eV": {"form A": 0.0, "form C": 0.04, "form B": 0.07, "form D": 0.12}, "neighbours_of_the_atom_that_moves_farthest": {"at_the_limiting_saddle": "1 Sb at 2.85 Å and 1 Bi at 3.96 Å", "nearest_other_atom_there": "Te at 2.88 Å", "nearest_Sb_there_had_they_not_moved": "2.34 Å"}, "size_correction_in_the_barrier_eV": 0.0, "by_the_learned_potential_alone": {"barrier_eV": 0.16, "energies_along_the_limiting_hop_without_size_correction_eV": [0.01, 0.09, 0.1, 0.1, 0.16, 0.09, 0.03, 0.04, 0.01], "limiting_hop_bows_by_Å": 1.1}}, "ground_state": {"method": "r²SCAN+rVV10", "program": "dft", "energy_above_hull_meV_per_atom": 0, "magnetic_order": "none"}, "notes_on_the_results": {"notes": ["As the potential relaxes it, without DFT, the interstitial can rest in several forms. Form A is a pair of Te atoms 2.74 Å apart, in place of one on a site of Te3. Form B, which is 0.01 eV higher, is a pair of Te atoms 2.71 Å apart, in place of one on a site of Te4. Form C, which is 0.05 eV higher, is a pair of Te atoms 2.71 Å apart, in place of one on a site of Te3. Form D, which is 0.09 eV higher, is a pair of Te atoms 2.71 Å apart, in place of one on a site of Te4.", "The path also needs 1 other kind of hop, with a lower saddle, which this calculation left to the potential.", "The interstitial and the saddle were both started with a spin, and ended with none.", "On the potential's interstitial and saddle, r²SCAN+rVV10 found forces of 0.06 eV/Å (rms). Relaxing them in r²SCAN+rVV10 moved atoms by up to 0.12 Å. That took 1 step for the interstitial and 1 step for the saddle.", "Of 40 candidate hops, the potential has a finished band for 16. With no correction for the cell's size, it has the limiting hop's top at 0.16 eV. The lowest hops that this calculation left to the potential are one from form B to form B, of 1.09 Å along b, with its top at 0.04 eV; one from form B to form D, in which 2 atoms move together, by 0.91 and 0.79 Å, at 0.11 eV; one from form A to form B, in which 3 atoms move together, by 2.73, 1.54 and 1.27 Å, at 0.29 eV. Those with no finished band include one from form C to form B, in which 3 atoms move, by 2.38, 1.60 and 1.54 Å, whose roughly relaxed middle lies at 0.26 eV.", "No barrier is given for all three directions, since the search in the learned potential found no path in all three directions among the hops of up to 6.3 Å that it screened. It dropped 10 of those, for lying over about 5 eV halfway or for sliding to another resting place. Longer hops, and paths by way of any but the lowest few resting places, weren't tried.", "For such a defect a potential can be much farther from DFT than for a simple ion in a salt. To the potential this lattice is squeezed, with a mean pressure of 0.8 GPa, which can shift its own values.", "In the supercell the potential has 0.16 eV for the saddle that limits its own easiest path, and on the same structures, with no atom moved, a second potential, PET-OMat, has 0.18 eV."]}, "run_times": {"this_property": ["The learned potential PET-MAD, relaxations and nudged elastic bands for an interstitial's hops, then single points of the smaller cell in PET-OMat (61 atoms, at least 16 paths, minima and saddles relaxed again with 241 atoms): 20 min on 16 vCPUs (AMD EPYC).", "The learned potential PET-MAD, finite-difference Hessian to precondition DFT's steps, 8 runs (61 atoms): 35 to 49 s each on 4 vCPUs, summing to 5.8 min.", "r²SCAN+rVV10 single point, 16 runs (61 atoms, 4 k-points, spin-polarised): 39 to 61 s each on 16 vCPUs (AMD EPYC), summing to 13 min.", "Together these used 9.3 vCPU-hours."]}}